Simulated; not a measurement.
{"formula": "MnRu6Si5", "space_group": "Cmmm", "property": "surface energy and work function", "of": {"face": "(0 1 0)", "termination": "Ru2Si2, with MnRu2Si at 2.08 Å beneath it as cut"}, "method": {"name": "r²SCAN on a slab", "program": "dft", "known_error": "In our r²SCAN tests on four faces of Fe and Ni, work functions were 0.25 to 1.0 eV too low, and Fe's mean surface energy matched measurement; other magnets' are untested."}, "notes": ["The slab was started in the crystal's magnetic order, and no other was tried at the face.", "The surface stress is rough: in our test on one face of a metal, it went from 0.8 to 1.9 N/m with the mesh and the thickness.", "The moments are sizes, for each element's outermost atoms, however deep those lie. Each is within a sphere whose radius is about 0.4 of its atom's shortest bond, so a change in that bond at the face changes the value by that alone.", "The cut breaks 33.2 Ru–Si (2.48 to 2.56 Å) and 16.6 Ru–Ru (2.87 Å) bonds per nm², for the two new faces together.", "The slab is bare and stoichiometric. A learned potential (PET-OMat) chose its cut and starting positions, from which r²SCAN relaxed it. A reconstruction may have been missed, and no other thickness was tried.", "The remaining notes are on the crystal's structure and ground state.", "r²SCAN can give a metal moments that are too large, or that the real one lacks, and can choose the wrong order."], "values": {"surface_energy_J_per_m2": 1.83, "work_function_eV": 5.0, "tensile_surface_stress_averaged_over_directions_N_per_m": 4.9, "outer_atoms_move_out_from_slab_middle_A": {"Si": {"least": -0.03, "greatest": 0.1}, "Ru": -0.1}, "moment_within_spheres_of_topmost_atoms_μB": {"Mn": 3.17}, "their_moment_within_spheres_in_the_crystal_μB": {"Mn": 3.55}}, "structure": {"cell": {"a": 4.127, "b": 12.423, "c": 5.845}, "sites": [["Mn", "2a", 0, 0, 0], ["Ru", "4l", 0, 0.5, 0.2602], ["Ru", "8n", 0, 0.17, 0.2533], ["Si", "2d", 0, 0, 0.5], ["Si", "4i", 0, 0.3377, 0], ["Si", "4j", 0, 0.3323, 0.5]], "relaxed_in": "r²SCAN", "starting_structure": "a calculated one from the Alexandria database", "slab": {"atoms": 48, "thickness_A": 12.4, "surface_cell": {"a": 4.13, "b": 11.69, "gamma": 90.0}}}, "ground_state": {"method": "r²SCAN", "program": "dft", "energy_above_hull_meV_per_atom": 5, "magnetic_order": "antiferromagnetic"}, "run_times": {"this_property": ["The learned potential PET-OMat, first guess at the structure, which DFT may not use (24 atoms): 10 s on 4 vCPUs (Intel Xeon).", "The learned potential PET-OMat, screening and relaxations of candidate slabs, 5 runs: from 11 s (at most 96 atoms) to 3.1 min (at most 96 atoms, 9 faces) on 16 vCPUs (AMD EPYC), summing to 6.4 min.", "r²SCAN relaxation in a fixed cell, 3 runs (spin-polarised, cell with vacuum, 5 steps): from 87 s (48 atoms, 36 k-points) to 6.7 min (120 atoms, 12 k-points) on 16 vCPUs (Intel Xeon), summing to 11 min.", "r²SCAN single point, 3 runs (spin-polarised, cell with vacuum): from 44 s (48 atoms, 70 k-points) to 3.5 min (120 atoms, 25 k-points) on 16 vCPUs, summing to 7.2 min.", "r²SCAN single point (24 atoms, 770 k-points, spin-polarised): 7 s on one H100 GPU.", "r²SCAN single point, 2 runs (24 atoms, spin-polarised): 1.8 min (840 k-points) and 4.2 min (800 k-points) on 16 vCPUs (AMD EPYC).", "Together these used 8.1 vCPU-hours and 7 s of an H100.", "These runs were for 3 cuts of its faces together."]}}